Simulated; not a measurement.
{"property": "XPS core-level shifts at a defect", "host": "monoclinic ZrO₂", "formula": "ZrO2", "space_group": "P2_1/c", "defect": "an interstitial N", "symbol": "N_i(-1)", "charge": -1, "series": ["Core-level shifts of N in monoclinic ZrO₂", "Core-level shifts of the host's atoms around an interstitial guest in monoclinic ZrO₂"], "method": "Every value is calculated by DFT, and not measured, in the plane-wave PAW program VASP 6.6.1. The cell has 144 sites, on a lattice from r²SCAN in our DFT code, with one mean-value k-point, a cutoff of 410 eV and the PAW files N, O and Zr_sv. The start is the lowest state of this charge in an earlier search of many sites, shapes and spins, in r²SCAN and HSE06. Its relaxation is in the meta-GGA r²SCAN, as a closed shell. That state's bonds, charges and core levels are used to choose at most three atoms, within 5.5 Å of the defect. On that structure, r²SCAN, the screened hybrid HSE06 and the GGA PBEsol give each one's binding energy as the difference of two total energies (ΔSCF), without and with a whole core hole. Its electron leaves the cell, the valence electrons relax, and the atoms and the other core electrons are held. The hole has no spin, and there is no spin–orbit coupling. Such an energy holds a constant of the PAW file, so only its shift is given, from a reference in the same supercell. Our own code aligns each cell with the perfect one by its far atoms' core levels, and takes out the potential of a charged defect's images, as Kumagai and Oba's point charges (Phys. Rev. B 89, 195205) in the crystal's calculated static permittivity. Bader charges are from critic2, with the smooth valence density summed in the whole density's basins, so they can differ from all-electron ones. The warm-ups start from neutral atoms' density, which in a charged cell draws a harmless warning from VASP's mixer (BRMIX).", "definitions": "A positive shift is to a higher binding energy. It's that between two peaks of one sample, with one Fermi level, in the limit of few defects. A defect that moves the Fermi level also moves all the peaks together, which isn't counted. A charged defect's own potential is counted, with no screening by free carriers or by a nearby defect of the other sign. The initial-state part is from the Kohn–Sham core level in the ground state, and the screening part is the rest, which is negative where the electrons screen the hole better than at the reference. The final state is the one that an SCF with a closed shell reached, and there are no satellites, widths or intensities. Few atoms lie beside a dilute defect, so a shift doesn't show that its peak could be seen. A small v is a vacancy.", "lab_check": "This method missed its lab check, whose mark was a mean miss of 25%. On 36 shifts of a host's atom with one or two known bonds changed, r²SCAN's mean miss was 0.63 eV, or 56% of the measured shifts' mean size (59% in HSE06 and 52% in PBEsol). Of the 34 that were measured at 0.3 eV or more, it gave 33 the right sign and 1 almost no shift, but it gave the smaller shift of Si–H in silicon the wrong sign. All are lines of O, C, Si, Ge or As, so no metal's line was checked, and none was measured at a lone defect in a bulk crystal. They are of the same bond at a surface, at an interface or in a film, where its strain, screening and charge differ. Our shift was too large in 13 of the 14 where our defect was charged (mostly O–H), and too small in 15 of the 22 where it was neutral. On 6 shifts between two forms of a guest, mostly in heavily doped or implanted samples, r²SCAN's mean miss was 2.55 eV (89%), with every sign right. Most of that miss is from two shifts in SiO₂ between forms of opposite charge, which it made about 2.5 times too large.", "known_error": "In our tests in r²SCAN, a cell about twice as large moved 35 shifts at 16 charged defects by a mean 0.02 eV (1.5% of their mean size) and at most 0.08, and 12 shifts at 6 neutral ones by a mean 0.04 eV (6%) and at most 0.15, at a deep defect in silicon. A cutoff of 600 eV with harder PAW files for the light elements moved 20 shifts by a mean 0.01 eV (0.7%). Like atoms' core levels in the perfect cells differ by up to 0.04 eV, and mostly by under 0.01, so a shift of under 0.1 eV means little. Searching 47 defects again, with three times the random moves, found a state that was over 0.1 eV lower at 5 of their 154 stable charges (3%), all in oxides.", "lines": [{"line": "N 1s", "atom": "N1", "which": "the defect's own N", "neighbours_in_r²SCAN": "1 O at 1.49 Å and 3 Zr at 2.11 to 2.17 Å", "Bader_charge_in_r²SCAN_e": -0.88, "against": "the line of N_O(-1) in the same crystal", "shift_eV": {"r²SCAN": 2.07, "HSE06": 2.07, "PBEsol": 1.99}, "agreement_between_methods": "The three methods agree on the sign. They span 0.08 eV, or 4% of their mean size.", "parts_in_r²SCAN_eV": {"initial_state": 1.69, "screening": 0.38}, "alignment_and_images_included_in_r²SCAN_eV": 0.05, "reference_sites_in_r²SCAN": [{"neighbours": "4 Zr at 2.11 to 2.19 Å and 4 O at 2.59 to 2.72 Å", "Bader_charge_e": -1.68}]}, {"line": "Zr 3d", "atom": "Zr3", "which": "the Zr whose bonds the defect changes most, or one of several such, which is on or near a site of its own, 2.1 Å from the nearest part of the defect", "neighbours_in_r²SCAN": "1 N at 2.11 Å and 7 O at 2.12 to 2.32 Å", "Bader_charge_in_r²SCAN_e": 2.6, "against": "the line of Zr in the perfect crystal", "shift_eV": {"r²SCAN": -0.55, "HSE06": -0.58, "PBEsol": -0.52}, "agreement_between_methods": "The three methods agree on the sign. They span 0.06 eV, or 11% of their mean size.", "parts_in_r²SCAN_eV": {"initial_state": -0.39, "screening": -0.16}, "alignment_and_images_included_in_r²SCAN_eV": -0.09, "reference_sites_in_r²SCAN": [{"neighbours": "7 O at 2.05 to 2.27 Å", "Bader_charge_e": 2.66}]}, {"line": "O 1s", "atom": "O2", "which": "the O whose bonds the defect changes most, or one of several such, which is on or near a site of its own, 1.5 Å from the nearest part of the defect", "neighbours_in_r²SCAN": "1 N at 1.49 Å and 3 Zr at 2.21 to 2.28 Å", "Bader_charge_in_r²SCAN_e": -0.91, "against": "the line of O on the same kind of site in the perfect crystal", "shift_eV": {"r²SCAN": 1.43, "HSE06": 1.41, "PBEsol": 1.49}, "shift_from_the_mean_line_of_all_its_sites_eV": {"r²SCAN": 1.2, "HSE06": 1.16, "PBEsol": 1.27}, "agreement_between_methods": "The three methods agree on the sign. They span 0.08 eV, or 6% of their mean size.", "parts_in_r²SCAN_eV": {"initial_state": 1.54, "screening": -0.11}, "alignment_and_images_included_in_r²SCAN_eV": -0.09, "reference_sites_in_r²SCAN": [{"share": 0.5, "neighbours": "4 Zr at 2.15 to 2.27 Å", "Bader_charge_e": -1.36, "shift_from_the_mean_eV": 0.22}, {"is_this_atom's": true, "share": 0.5, "neighbours": "3 Zr at 2.05 to 2.16 Å", "Bader_charge_e": -1.3, "shift_from_the_mean_eV": -0.22}]}], "structure_in_r²SCAN": {"shape": "One N lies 0.66 Å from a 3-fold site of O, with 1 O at 1.49 Å and 3 Zr at 2.11 to 2.17 Å. The site of O that holds N and O is of kind 2 of 2, which has 3 Zr at 2.05 to 2.16 Å in the perfect crystal.", "largest_force_eV_per_Å": 0.03, "triplet_above_the_closed_shell_at_this_structure_and_k_point_eV": 3.55, "nearest_and_most_shifted_atoms": {"columns": "atom, x, y and z (Å from the defect's middle), Bader charge (e), and initial-state shift (eV; N 1s, O 1s and Zr 3d) from its own site in the perfect crystal, or for one of the defect's own atoms from its reference", "rows": ["N1 0.000 0.000 0.000 -0.88 +1.69", "O2 0.774 -1.052 -0.721 -0.91 +1.54", "Zr3 1.499 1.046 -1.055 +2.60 -0.39", "Zr4 -1.373 -1.571 -0.583 +2.61 -0.17", "Zr5 1.046 -1.104 1.543 +2.60 -0.32", "O6 -0.216 0.262 2.508 -1.29 -0.32", "O7 -2.594 -0.030 0.665 -1.35 -0.20", "O8 -0.619 -2.294 1.279 -1.29 -0.10", "O9 -0.167 2.296 -1.435 -1.29 -0.29", "O10 2.681 -0.026 0.623 -1.36 -0.19", "O11 -2.094 -0.092 -1.999 -1.36 -0.17", "O12 0.733 0.405 -2.956 -1.30 -0.15", "Zr13 -1.846 1.438 2.058 +2.66 -0.11", "O14 -0.636 2.906 1.290 -1.30 -0.10", "O15 2.170 2.518 0.391 -1.36 -0.18", "O16 -0.338 -3.271 -1.273 -1.29 -0.33", "O17 2.223 -2.802 0.432 -1.35 -0.26", "O18 1.723 -2.647 3.041 -1.36 -0.30"]}, "references": {"N_O(-1)": "One N lies on a 4-fold site of O, with 4 Zr at 2.11 to 2.19 Å and 4 O at 2.59 to 2.72 Å. The site of O that holds N is of kind 1 of 2, which has 4 Zr at 2.15 to 2.27 Å in the perfect crystal."}, "primitive_cell_Å": ["5.1534 0.0000 -0.0098", "0.0000 5.2249 0.0000", "-0.8617 0.0000 5.2606"], "supercell_matrix": [[-1, -2, -1], [1, -2, 1], [-2, 1, 1]], "nearest_image_Å": 12.5}, "run_times": ["r²SCAN relaxation in VASP, with core levels and a triplet's single point, 2 runs (144 to 145 atoms): 720 to 991 s each on 16 vCPUs (AMD EPYC, Intel Xeon).", "r²SCAN relaxation of the perfect cell in VASP, with core levels and Bader charges (144 atoms): 405 s on 16 vCPUs (AMD EPYC).", "r²SCAN single point in VASP, and its Bader charges in critic2, 3 runs (144 to 145 atoms): 221 to 312 s each on 16 vCPUs (AMD EPYC).", "r²SCAN single points without a core hole and with each, in VASP, from a semilocal warm-up, 4 runs (144 to 145 atoms): 501 to 665 s each on 16 vCPUs (AMD EPYC).", "HSE06 single point without a core hole, in VASP, from a semilocal warm-up, 3 runs (144 to 145 atoms): 1,201 to 1,479 s each on 16 vCPUs (AMD EPYC).", "HSE06 single point with a core hole, in VASP, from a semilocal warm-up, 7 runs (144 to 145 atoms): 850 to 1,499 s each on 16 vCPUs (AMD EPYC, Intel Xeon).", "PBEsol single points without a core hole and with each, in VASP, from a semilocal warm-up, 4 runs (144 to 145 atoms): 239 to 523 s each on 16 vCPUs (AMD EPYC, Intel Xeon).", "PBEsol single point without a core hole, in VASP, from a semilocal warm-up (144 atoms): 140 s on 16 vCPUs (AMD EPYC)."]}